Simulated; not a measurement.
{"formula": "Rh3In2Sn2", "space_group": "R-3m", "property": "plasma frequency and Fermi velocity", "method": {"name": "r²SCAN", "program": "The DFT code and BoltzTraP2 26.3.1", "known_error": "In our tests on 28 metals, its plasma frequencies missed the measured ones by 13% in the median and were mostly too high, most of all in the magnets Fe and FeSn, at 1.7 and 2.6 times the measured."}, "notes": ["BoltzTraP2 interpolated the bands from 396 irreducible k-points. The sums over the Fermi surface are at 300 K, without spin–orbit coupling. The plasma frequency is Drude's, unscreened. All electrons are taken to have one mean free path λ, which isn't calculated. Correlations that make electrons heavier are left out."], "values": {"plasma_frequency_eV": 3.91, "rms_fermi_velocity_1e5_m_per_s": 6.62, "resistivity_times_mean_free_path_1e-16_ohm_m2": 23.1, "lowest_plasma_frequency_eV": 2.86, "highest_plasma_frequency_eV": 4.34, "resistivity_times_mean_free_path_along_best_axis_1e-16_ohm_m2": 19.3, "resistivity_times_mean_free_path_along_worst_axis_1e-16_ohm_m2": 38.2}, "structure": {"cell": {"a": 4.5, "c": 22.052}, "sites": [["Rh", "3a", 0, 0, 0], ["Rh", "6c", 0, 0, 0.2572], ["In", "6c", 0, 0, 0.1312], ["Sn", "6c", 0, 0, 0.3812]], "relaxed_in": "r²SCAN", "starting_structure": "a calculated one from the Alexandria database"}, "ground_state": {"method": "r²SCAN", "program": "dft", "energy_above_hull_meV_per_atom": 13, "magnetic_order": "none"}, "notes_on_the_results": {"notes": ["The plasma frequency is 4.34 eV in the ab plane and 2.86 along c, with a root mean square of 3.91. On their own k-mesh, these sums have 0.25 states per eV and atom at the Fermi level.", "The resistivity times λ is 19.3 × 10⁻¹⁶ Ω m² in the ab plane and 38.2 along c, with a harmonic mean of 23.1."]}, "run_times": {"this_property": ["r²SCAN single point with band energies, 2 runs (7 atoms, 392 k-points): 14 s (bands at 58 k-points) and 20 s (bands at 169 k-points) on 4 vCPUs (AMD EPYC).", "r²SCAN single point with band energies, 3 runs (7 atoms, 392 k-points): from 11 s to 13 s (both of those: bands at 320 k-points) on 16 vCPUs (AMD EPYC), summing to 36 s.", "BoltzTraP2, band interpolation and Boltzmann transport, 3 runs (7 atoms, 5 bands): from 7 s (58 irreducible k-points) to 10 s (396 irreducible k-points) on 4 vCPUs (AMD EPYC), summing to 25 s.", "Together these used 14 vCPU-minutes."]}}